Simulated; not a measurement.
{"material": "Cmcm TiSi₂(010) on Fm-3m YSe(100)", "family": "joints between two conductors", "design": {"substrate": "YSe", "film": "TiSi2 Cmcm", "fit": 1}, "method": "One abrupt interface between two stoichiometric slabs in vacuum, at 0 K, with the film strained to the substrate. Indices are on the axes of each space group's standard setting. Each crystal was relaxed beforehand in r²SCAN+rVV10 in VASP. The learned potential PET-MAD ranked its faces and endings, and with D3 chose the arrangement, and but for magnetic metals and some other magnets set the film's thinning and inner displacements and each slab's far face, which DFT holds as they are. r²SCAN+rVV10 in our DFT code (PAW, 480 eV, dipole correction) relaxed up to 6 Å on each side of the interface, and the same atoms of each slab alone, for up to three pairs of endings. The values are those of the pair with the highest work of separation less the cost of its two cuts, which is the potential's less what the bare slabs gain in DFT.", "check_against_measurements": {"summary": "The works were compared with published values for 30 pairs. The 6 pairs of solid elements, whose values rest on estimated surface energies, were 0.27 J/m² off (root mean square), but the 24 of a metal on a carbide, nitride or boride, mostly measured as liquid drops and then raised by 28% (the median by which the solid metals' calculated surface energies exceed their liquids' measured surface tensions), were 1.3 J/m² too high on average, and their differences hardly beat predicting none (1.15 against 1.26 J/m²). The work functions of 41 faces, nearly all of elements, were 0.31 eV off, and 0.11 eV too low on average. Works between other compounds, and the distance, are unchecked. About a fifth of the library was added after this comparison: most of its magnets, ordered alloys and semimetals, every crystal of over 24 atoms, and those with Pr, Nd or a noble gas.", "properties": {"work of separation": {"bar": "missed, with an error in a change of 1.18 J/m², against a bar of 0.45 and 1.44 for predicting no change", "least_change_taken_as_resolved": "1.45 J/m²"}, "contact potential": {"bar": "missed, with an error in a change of 0.41 eV, against a bar of 0.30 and 0.82 for predicting no change", "least_change_taken_as_resolved": "0.45 eV"}}}, "warnings": ["Nothing tests how far the two crystals would react in time, or whether this interface could be grown. Other faces, endings or oxygen contents can give very different values."], "substrate": {"formula": "YSe", "space_group": "Fm-3m", "lattice_lengths_A": [5.742, 5.742, 5.742], "face": "(100)", "cells_in_the_ending": 1, "outer_planes_before_relaxing": "YSe, YSe at 2.9 Å", "on_the_relaxed_bare_face": "each element's outermost atom lies at a depth of 0.0 Å for Se and 0.4 Å for Y", "bare_work_function_eV": 2.65}, "film": {"formula": "TiSi2", "space_group": "Cmcm", "lattice_lengths_A": [3.522, 13.501, 3.563], "face": "(010)", "cells_in_the_ending": 1, "outer_planes_before_relaxing": "Si₂, Ti at 2.0 Å, Si at 2.6 Å", "on_the_relaxed_bare_face": "each element's outermost atom lies at a depth of 0.0 Å for Si and 2.1 Å for Ti", "note": "The lattice lengths are the unstrained crystal's, and the bare levels the strained film's.", "bare_work_function_eV": 5.27}, "fit": "5 cells of TiSi₂(010) on 4 of YSe(100), with [10-2] along [011], in 65.9 Å² and 100 atoms; the film is strained by +3.1% and +1.9% in the plane and −1.1% along its normal", "values": {"work_of_separation_J_per_m2": 2.05, "shortest_distance_across_A": 2.78, "contact_potential_eV": 2.61}, "standard_errors": {}, "definitions": {"work_of_separation_J_per_m2": "The energy to part the interface into two relaxed slabs, with the film still strained.", "shortest_distance_across_A": "The shortest distance between an atom of the substrate and one of the film.", "contact_potential_eV": "The film's work function less the substrate's, on the bare faces that join."}, "search": ["the learned potential PET-MAD, with D3's dispersion, relaxed 30 placings of 3 pairs of endings, and has a work of separation of 1.99 J/m² for this one", "YSe ends, before relaxing and in one cell of its face, in YSe, YSe at 2.9 Å", "TiSi₂ ends, before relaxing and in one cell of its face, in Si₂, Ti at 2.0 Å, Si at 2.6 Å"], "other_endings": ["in the same DFT with TiSi₂ ending in Ti, Si at 0.6 Å, Si at 2.2 Å, Ti at 2.8 Å, which ranks 0.57 J/m² behind: contact potential +1.04 eV and work of separation 1.47 J/m², with a bare work function of 3.69 eV for TiSi₂ and Ti–Y nearest across (its joined cell's furthest atom, of Ti, moved 0.47 Å)", "in the same DFT with TiSi₂ ending in Si, Ti at 0.6 Å, Si₂ at 2.6 Å, which ranks 0.65 J/m² behind: contact potential +1.62 eV and work of separation 1.35 J/m², with a bare work function of 4.27 eV for TiSi₂ and Si–Y nearest across (its joined cell's furthest atom, of Y, moved 0.64 Å)"], "bonding": "shortest distance across 2.78 Å (Si–Y, the film's atom first); contacts within 1.17 times their covalent radii and 0.7 Å of both atoms' shortest: Si–Y 19.7 per nm² at 2.78–3.27 Å", "structure": {"cell_A": [[8.12, 0.0, 0.0], [0.0, 8.12, 0.0], [0.0, 0.0, 40.32]], "symbols": "Y Se Y Se Y Se Y Se Y Se Y Se Y Se Y Se Y Se Y Se Y Se Y Se Y Se Y Se Y Se Y Se Y Se Y Se Y Se Y Se Ti Si Si Ti Si Si Ti Si Si Ti Si Si Ti Si Si Ti Si Si Ti Si Si Ti Si Si Ti Si Si Ti Si Si Ti Si Si Ti Si Si Ti Si Si Ti Si Si Ti Si Si Ti Si Si Ti Si Si Ti Si Si Ti Si Si Ti Si Si", "substrate_atoms": 40, "positions_from_the_learned_potential_A": [[8.12, 8.12, 7.55], [2.03, 2.03, 7.15], [2.03, 2.02, 10.13], [8.12, 8.12, 10.27], [0.0, 0.0, 13.07], [2.03, 2.03, 13.07], [2.02, 2.02, 15.9], [8.11, 8.11, 16.02], [7.91, 7.97, 19.56], [2.0, 1.94, 18.72], [8.12, 4.06, 7.55], [2.03, 6.09, 7.15], [2.03, 6.08, 10.13], [8.12, 4.06, 10.27], [0.0, 4.06, 13.07], [2.03, 6.09, 13.07], [2.04, 6.09, 15.89], [0.01, 4.06, 16.01], [0.22, 4.12, 19.64], [2.08, 6.19, 18.71], [4.06, 8.12, 7.55], [6.09, 2.03, 7.15], [6.09, 2.02, 10.13], [4.06, 8.12, 10.27], [4.06, 0.0, 13.07], [6.09, 2.03, 13.07], [6.1, 2.02, 15.89], [4.07, 8.12, 16.01], [4.17, 0.07, 19.61], [6.13, 2.08, 18.7], [4.06, 4.06, 7.55], [6.09, 6.09, 7.15], [6.09, 6.08, 10.13], [4.06, 4.06, 10.27], [4.06, 4.06, 13.07], [6.09, 6.09, 13.07], [6.09, 6.07, 15.89], [4.05, 4.05, 16.02], [3.98, 3.97, 19.48], [6.04, 5.96, 18.7], [2.3, 1.05, 33.17], [7.99, 1.86, 33.01], [1.49, 2.68, 31.3], [0.67, 0.24, 30.69], [2.3, 1.05, 28.74], [7.98, 1.86, 28.73], [1.49, 2.67, 26.76], [0.67, 0.23, 26.22], [0.67, 4.28, 24.6], [7.97, 1.86, 24.11], [1.46, 2.65, 22.13], [0.69, 0.29, 22.17], [7.17, 7.55, 33.17], [4.74, 0.24, 33.01], [6.36, 1.05, 31.3], [5.55, 6.73, 30.69], [7.17, 7.55, 28.74], [4.73, 0.24, 28.73], [6.36, 1.05, 26.76], [5.55, 6.74, 26.19], [5.54, 2.7, 24.65], [4.75, 0.26, 24.06], [6.36, 1.07, 22.07], [5.54, 6.79, 22.05], [3.93, 5.92, 33.17], [1.49, 6.74, 33.01], [3.11, 7.55, 31.3], [2.3, 5.11, 30.69], [3.92, 5.92, 28.74], [1.49, 6.74, 28.73], [3.11, 7.55, 26.76], [2.3, 5.11, 26.18], [2.3, 1.03, 24.65], [1.49, 6.7, 24.01], [3.09, 7.53, 22.14], [2.3, 5.01, 21.98], [0.68, 4.3, 33.17], [6.36, 5.11, 33.01], [7.98, 5.92, 31.3], [7.17, 3.49, 30.69], [0.67, 4.3, 28.74], [6.36, 5.11, 28.73], [7.98, 5.92, 26.76], [7.17, 3.5, 26.21], [7.18, 7.55, 24.62], [6.37, 5.14, 24.02], [7.99, 5.95, 21.99], [7.14, 3.44, 22.12], [5.55, 2.68, 33.17], [3.11, 3.49, 33.01], [4.74, 4.3, 31.3], [3.92, 1.86, 30.69], [5.54, 2.68, 28.74], [3.11, 3.49, 28.73], [4.73, 4.3, 26.76], [3.92, 1.86, 26.2], [3.93, 5.92, 24.62], [3.1, 3.46, 24.06], [4.76, 4.31, 22.16], [3.9, 1.89, 22.0]], "relaxed_positions_A": [[8.12, 8.12, 7.55], [2.03, 2.03, 7.15], [2.03, 2.02, 10.13], [8.12, 8.12, 10.27], [0.0, 0.0, 13.07], [2.03, 2.03, 13.07], [2.01, 2.01, 15.89], [8.1, 8.1, 16.02], [7.89, 7.96, 19.61], [1.96, 1.94, 18.72], [8.12, 4.06, 7.55], [2.03, 6.09, 7.15], [2.03, 6.08, 10.13], [8.12, 4.06, 10.27], [0.0, 4.06, 13.07], [2.03, 6.09, 13.07], [2.03, 6.09, 15.87], [0.0, 4.06, 16.01], [0.19, 4.11, 19.67], [2.04, 6.16, 18.69], [4.06, 8.12, 7.55], [6.09, 2.03, 7.15], [6.09, 2.02, 10.13], [4.06, 8.12, 10.27], [4.06, 0.0, 13.07], [6.09, 2.03, 13.07], [6.09, 2.03, 15.89], [4.06, 8.12, 16.04], [4.11, 0.05, 19.53], [6.12, 2.05, 18.71], [4.06, 4.06, 7.55], [6.09, 6.09, 7.15], [6.09, 6.08, 10.13], [4.06, 4.06, 10.27], [4.06, 4.06, 13.07], [6.09, 6.09, 13.07], [6.07, 6.07, 15.87], [4.04, 4.04, 16.04], [3.97, 3.97, 19.48], [6.03, 5.96, 18.68], [2.32, 1.07, 33.2], [8.0, 1.88, 33.04], [1.51, 2.69, 31.33], [0.69, 0.25, 30.72], [2.31, 1.07, 28.77], [8.0, 1.88, 28.76], [1.5, 2.69, 26.79], [0.69, 0.25, 26.25], [0.69, 4.3, 24.62], [7.99, 1.88, 24.18], [1.48, 2.67, 22.16], [0.71, 0.32, 22.18], [7.19, 7.56, 33.2], [4.76, 0.26, 33.04], [6.38, 1.07, 31.33], [5.56, 6.75, 30.72], [7.18, 7.56, 28.77], [4.75, 0.26, 28.76], [6.38, 1.07, 26.79], [5.56, 6.75, 26.23], [5.57, 2.69, 24.66], [4.76, 0.27, 24.11], [6.38, 1.09, 22.12], [5.57, 6.83, 22.05], [3.94, 5.94, 33.2], [1.51, 6.75, 33.04], [3.13, 7.56, 31.33], [2.31, 5.13, 30.72], [3.94, 5.94, 28.77], [1.5, 6.75, 28.76], [3.13, 7.56, 26.79], [2.31, 5.13, 26.22], [2.31, 1.07, 24.66], [1.51, 6.74, 24.07], [3.12, 7.56, 22.12], [2.31, 5.03, 21.99], [0.7, 4.32, 33.2], [6.38, 5.13, 33.04], [8.0, 5.94, 31.33], [7.19, 3.5, 30.72], [0.69, 4.32, 28.77], [6.37, 5.13, 28.76], [8.0, 5.94, 26.79], [7.19, 3.51, 26.24], [7.19, 7.57, 24.63], [6.38, 5.14, 24.08], [8.01, 5.96, 22.0], [7.16, 3.45, 22.15], [5.57, 2.69, 33.2], [3.13, 3.5, 33.04], [4.75, 4.32, 31.33], [3.94, 1.88, 30.72], [5.56, 2.69, 28.77], [3.13, 3.5, 28.76], [4.75, 4.31, 26.79], [3.94, 1.88, 26.24], [3.94, 5.94, 24.63], [3.13, 3.49, 24.11], [4.76, 4.32, 22.14], [3.94, 1.9, 21.99]], "largest_force_eV_per_A": 0.047}, "run_times": ["structure search with the learned potential PET-MAD and D3 (100 atoms): 150 s on 16 vCPUs (AMD EPYC).", "r²SCAN+rVV10 relaxation of a slab in our DFT code, 7 runs (40 to 100 atoms): 36 to 722 s each on 16 vCPUs (Intel Xeon).", "r²SCAN+rVV10 single point of a slab in our DFT code, 7 runs (40 to 100 atoms): 19 to 401 s each on 16 vCPUs (Intel Xeon)."]}